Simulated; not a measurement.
{"formula": "La2Rh2CuGe3", "space_group": "Amm2", "property": "surface energy and work function", "of": {"face": "(0 1 0)", "termination": "La2Rh2CuGe3, with La2Rh2CuGe3 at 2.11 Å beneath it as cut"}, "method": {"name": "r²SCAN on a slab", "program": "dft", "known_error": "In our r²SCAN tests, work functions were 0.2 eV too low on average and up to 0.7 (37 faces of 16 crystals), and five elements' mean surface energies within 21% of measurement; compounds' are untested."}, "notes": ["The surface stress is rough: in our test on one face of a metal, it went from 0.8 to 1.9 N/m with the mesh and the thickness.", "The slab is bare and stoichiometric. A learned potential (PET-OMat) chose its cut and starting positions, from which r²SCAN relaxed it. A reconstruction may have been missed, and no other thickness was tried."], "caution": "Some of these results are doubtful; see the notes after them.", "values": {"surface_energy_J_per_m2": 1.34, "work_function_eV": 3.5, "tensile_surface_stress_averaged_over_directions_N_per_m": 1.1, "outer_atoms_move_out_from_slab_middle_A": {"Ge": {"least": 0.01, "greatest": 0.2}, "Rh": -0.27, "La": 0.04, "Cu": 0.07}}, "structure": {"cell": {"a": 4.208, "b": 4.226, "c": 17.781}, "sites": [["La", "2a", 0, 0, 0], ["La", "2b", 0.5, 0, 0.2108], ["Rh", "2a", 0, 0, 0.3539], ["Rh", "2b", 0.5, 0, 0.8543], ["Cu", "2a", 0, 0, 0.639], ["Ge", "2a", 0, 0, 0.779], ["Ge", "2b", 0.5, 0, 0.4273], ["Ge", "2b", 0.5, 0, 0.5744]], "relaxed_in": "r²SCAN", "starting_structure": "a calculated one, made by putting other elements into a structure from the Materials Project or the Crystallography Open Database and relaxing it with the learned potential PET-OMat", "slab": {"atoms": 40, "thickness_A": 10.6, "surface_cell": {"a": 4.21, "b": 17.78, "gamma": 90.0}}}, "ground_state": {"method": "r²SCAN", "program": "dft", "energy_above_hull_meV_per_atom": 0, "magnetic_order": "none"}, "notes_on_the_results": {"notes": ["The slab loses the crystal's weak moments, of up to 0.04 μB, so its energy is counted from the crystal without them. A run can lose moments even where they would lower its energy, so a slab with moments may be lower.", "The cut breaks 18.7 La–Ge (3.22 to 3.26 Å), 8.0 La–Cu (3.24 to 3.25 Å), 5.3 La–Rh (3.31 to 3.35 Å), 5.3 Rh–Ge (2.48 to 2.50 Å) and 5.3 Rh–Rh (2.98 Å) bonds per nm², for the two new faces together."]}, "run_times": {"this_property": ["The learned potential PET-OMat, first guess at the structure, which DFT may not use (8 atoms): 11 s on 4 vCPUs (AMD EPYC).", "The learned potential PET-OMat, screening and relaxations of candidate slabs, 3 runs (at most 96 atoms): from 27 s (1 face) to 3.9 min (14 faces) on 16 vCPUs (AMD EPYC), summing to 4.9 min.", "r²SCAN relaxation in a fixed cell, 6 runs (spin-polarised, cell with vacuum): from 1.9 min (24 atoms, 36 k-points, 6 steps) to 17 min (40 atoms, 27 k-points, 9 steps) on 16 vCPUs, summing to 30 min.", "r²SCAN single point, 10 runs: from 32 s (8 atoms, 1,248 k-points) to 7.6 min (32 atoms, 91 k-points, spin-polarised, cell with vacuum) on 16 vCPUs, summing to 27 min.", "Together these used 17 vCPU-hours.", "These runs were for 4 cuts of its faces together."]}}